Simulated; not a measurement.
{"formula": "ZrMoC2", "space_group": "R-3m", "property": "Bader charges", "method": {"name": "r²SCAN, with Bader's analysis of the density", "program": "our DFT code", "known_error": "In our tests on over 100 crystals, our DFT code's and VASP's mean charges of an element differed by 0.01 e in the median, and by about 0.3 e at most, in perchlorates, where our DFT code's match a calculation with all the electrons."}, "notes": ["A Bader charge is not an oxidation state: in a salt it's usually smaller, and in an alloy it also counts how the atoms share the space.", "Our own script averages the atoms' charges, and gives any maximum of the density on a bond between two like atoms of a non-metal or metalloid to those atoms.", "Electrons between the atoms, as in an electride, count as an atom's unless the density has a maximum there."], "values": {"mean_charges_e": {"Zr": 1.98, "Mo": 1.49, "C": -1.73}, "mean_basin_volumes_Å3": {"Zr": 10.9, "Mo": 11.6, "C": 11.8}}, "structure": {"cell": {"a": 3.189, "c": 15.683}, "sites": [["Zr", "3a", 0, 0, 0], ["Mo", "3b", 0, 0, 0.5], ["C", "6c", 0, 0, 0.2449]], "relaxed_in": "r²SCAN", "starting_structure": "a calculated one from the Materials Project"}, "ground_state": {"method": "r²SCAN", "program": "our DFT code", "energy_above_hull_meV_per_atom": 103, "magnetic_order": "none"}, "notes_on_the_results": {"notes": ["The remaining notes are on the crystal's structure and ground state.", "The crystal lies 103 meV per atom above another structure of this formula, one from our own calculations in space group P6_3/mmc."]}, "run_times": {"this_property": ["Our DFT code, r²SCAN single point with Bader charges (4 atoms, 5,324 k-points): 15 s on 4 vCPUs (AMD EPYC)."]}}